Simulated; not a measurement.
{"formula": "Sr3Pd4As4", "space_group": "Immm", "property": "electric field gradients and quadrupole couplings", "method": {"name": "r²SCAN", "program": "dft", "known_error": "In our tests on 74 crystals, 83 quadrupole couplings of various elements lay typically 10% from the measured ones, and within 25% four times in five, though small ones can be far off."}, "notes": ["The gradients are for atoms at rest. Vzz is the tensor's principal value of largest size. A coupling is the size of eQVzz/h, for the isotope's tabulated quadrupole moment Q (Stone, IAEA, INDC(NDS)-0833, 2021). A site's number counts its element's sites in the structure's order."], "caution": "Some of these results are doubtful; see the notes after them.", "values": {"sites": {"Sr1": {"Vzz_1e21_V_per_m2": 2.28, "asymmetry": 0.33, "isotope": "87Sr", "quadrupole_coupling_size_MHz": 16.8, "highest_NQR_line_MHz": 2.78}, "Sr2": {"Vzz_1e21_V_per_m2": 1.0, "asymmetry": 0.59, "isotope": "87Sr", "quadrupole_coupling_size_MHz": 7.37, "highest_NQR_line_MHz": 1.19}, "Pd1": {"Vzz_1e21_V_per_m2": null}, "Pd2": {"Vzz_1e21_V_per_m2": null}, "As1": {"Vzz_1e21_V_per_m2": 21.6, "asymmetry": 0.35, "Vzz_axis": "along c (towards a neighbouring As)", "isotope": "75As", "quadrupole_coupling_size_MHz": 162, "highest_NQR_line_MHz": 82.8}, "As2": {"Vzz_1e21_V_per_m2": -1.03, "asymmetry": 0.38, "Vzz_axis": "along b", "isotope": "75As", "quadrupole_coupling_size_MHz": 7.71, "highest_NQR_line_MHz": 3.95}}}, "structure": {"cell": {"a": 4.368, "b": 4.387, "c": 25.001}, "sites": [["Sr", "2a", 0, 0, 0], ["Sr", "4j", 0.5, 0, 0.1483], ["Pd", "4i", 0, 0, 0.2488], ["Pd", "4j", 0.5, 0, 0.4025], ["As", "4i", 0, 0, 0.4486], ["As", "4j", 0.5, 0, 0.3037]], "relaxed_in": "r²SCAN", "starting_structure": "a calculated one from the Alexandria database"}, "ground_state": {"method": "r²SCAN", "program": "dft", "energy_above_hull_meV_per_atom": 19, "magnetic_order": "none"}, "notes_on_the_results": {"notes": ["In 10²¹ V/m², Vzz comes out as +2.94 (asymmetry 0.03) at Pd1 and +11.3 (asymmetry 0.27) at Pd2. That isn't given as a value, since it's what is left of large parts that cancel, on which our codes have disagreed.", "At As2, a coarser mesh of k-points changes the gradient by 25%.", "By Löwdin's projections, As1's p orbital along the axis of Vzz holds 1.00 electrons, and the two across it 1.36 each on average; As2's p orbital along the axis of Vzz holds 1.26 electrons, and the two across it 1.22 each on average. These counts move charge from anions to cations, so they compare only between sites with like neighbours, and to about 0.03 electron. In our tests such counts followed large changes of a gradient, but not always those of about 10%.", "At Sr1 and Sr2, a coarser mesh of k-points may change the gradient by up to a quarter, or by 0.04 × 10²¹ V/m² where it is small.", "The remaining notes are on the crystal's structure and ground state.", "The crystal lies 19 meV per atom above another structure of this formula, one from OQMD in space group Pmmm."]}, "run_times": {"this_property": ["r²SCAN single point with electric field gradients (11 atoms, 880 k-points): 14 s on 16 vCPUs (AMD EPYC).", "r²SCAN single point with electric field gradients (11 atoms, 400 k-points): 47 s on 4 vCPUs (Intel Xeon).", "r²SCAN single point (11 atoms, 400 k-points): 71 s on 4 vCPUs (Intel Xeon).", "Together these used 12 vCPU-minutes."]}}